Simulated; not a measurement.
{"formula": "TiO2", "space_group": "Pbca", "property": "point defect", "of": {"defect": "C on O's site", "site": ["O", "8c", 0.1829, 0.5103, 0.3511]}, "method": {"name": "DD-RSH-CAM supercell at one k-point, with the atoms held where r²SCAN left them after a search in PBEsol, and corrected for its size", "program": "VASP 6.6.1, with our DFT code for the band gap and the permittivities, and pydefect 0.10.1 for the correction", "known_error": "Four deep acceptors' levels were 0.4 to 1.2 eV deeper than measured."}, "notes": ["The remaining notes are on the crystal's structure and ground state.", "The gap in r²SCAN is typically 20 to 30% too narrow, by our tests."], "caution": "Some of these results are doubtful; see the notes after them.", "structure": {"cell": {"a": 5.135, "b": 9.189, "c": 5.454}, "sites": [["Ti", "8c", 0.1382, 0.129, 0.0944], ["O", "8c", 0.0353, 0.7302, 0.11], ["O", "8c", 0.1829, 0.5103, 0.3511]], "relaxed_in": "r²SCAN", "starting_structure": "a measured one from the Crystallography Open Database"}, "values": {"host_band_gap_eV": 4.68, "stable_charges": [4, -2], "further_charges_may_be_stable": true, "transition_levels": [{"charges": "+4/-2", "above_valence_band_eV": 3.62, "below_conduction_band_eV": 1.06}]}, "ground_state": {"method": "r²SCAN", "program": "our DFT code", "energy_above_hull_meV_per_atom": 0, "magnetic_order": "none"}, "notes_on_the_results": {"notes": ["Charges from +4 to −2 were calculated, in a supercell of 96 atoms whose images lie 10.7 Å apart. There, at one mean-value k-point, away from Γ, VASP relaxed 23 defect structures with PBEsol, and then, with r²SCAN, the best at each charge that the defect held. A relaxation stops, often at its first step in the second functional, once it is predicted to gain under 4 meV more in the first or 8 meV in the second, and that gain is counted. One that runs out of steps may have up to 50 meV left. The size correction (after Kumagai and Oba) uses a static permittivity of 51 to 78 by axis. Of two sites it is on the one that is lowest at a charge of −2, by 0.06 eV in PBEsol. Its other charges were started only there, and on another site its levels may differ.", "VASP then ran DD-RSH-CAM on eight of the defect's structures and on the perfect cell, with the atoms held. Those are the states that were stable in r²SCAN or might become so, and the hybrid hasn't tested any other charge. The valence-band top is the perfect cell's highest level, moved by r²SCAN's step from its k-point to the true top, and the gap of 4.7 eV is DD-RSH-CAM's by our DFT code. DD-RSH-CAM's share of exact exchange falls from 100% at short range to 16% at long range, which is the inverse of the crystal's electronic permittivity, and is half way between at 0.3 Å. Where a band edge is made of d levels whose shell isn't full, DD-RSH-CAM's gap can be far too wide: by 1 to 3 eV in the monoxides from MnO to NiO (Liu et al., 2020, J. Phys.: Condens. Matter 32, 015502). In our tests it is 0.7 eV too wide in TiO₂, whose shell is empty, and in LiCoO₂, whose cobalt has no moment, it is 6.5 eV where HSE06 gives 4.2.", "As the Fermi level rises through the gap, the defect's charge goes from +4 to −2. (+4/−2) lies 3.62 eV above the valence-band top and 1.06 eV below the conduction-band bottom. It takes more than one electron at once (negative U), and there the charge +3 lies 0.43 eV higher, +2 lies 0.69 eV higher, +1 lies 0.82 eV higher, 0 lies 0.57 eV higher and −1 lies 0.39 eV higher.", "Counting from the valence-band top, the study from r²SCAN's energies, in HSE06's gap of 3.9 eV, has (+4/−2) at 2.91 eV. That puts (+4/−2) 0.96 eV below HSE06's conduction-band bottom.", "At a charge of −2, it has 3 Ti at 1.90 Å, where O had 3 Ti at 1.86 to 2.00 Å. At a charge of +4, it has 2 O at 1.30 Å and 1 Ti at 2.14 Å, where O had 3 Ti at 1.86 to 2.00 Å (of which 2 Ti are now 3.49 to 3.73 Å away), and lies 1.9 Å off the site, and one Ti atom has moved 1.2 Å away from the defect's site.", "At a charge of +3, DD-RSH-CAM leaves a force of 1.9 eV/Å, net of any in the perfect cell, on an atom of a localised state that misses being stable by 0.43 eV, so that state might gain up to some tenths of an eV by relaxing.", "No charge more positive than +4 was calculated, though it may reach one, so a level may be missing. Only the nearest neighbours are listed, so longer bonds may be left out.", "Another form of this crystal is 5 meV per atom lower, so this one may be unstable to a distortion that this supercell can't hold."]}, "run_times": {"this_property": ["Our DFT code, r²SCAN DFPT permittivity and Born charges with their ground state (24 atoms, 72 k-points, further k-points of its own for the field's response): 14 s on 16 vCPUs (AMD EPYC).", "Our DFT code, RPA@r²SCAN dielectric matrix at one q-point with its ground state (24 atoms, 4 k-points, 1,074 empty bands, 150 eV screening cutoff): 35 s on 16 vCPUs (AMD EPYC).", "Our DFT code, DD-RSH-CAM single point (24 atoms, 54 k-points): 77 s on 16 vCPUs (AMD EPYC).", "Our DFT code, DD-RSH-CAM's screened stand-in single point with band energies (24 atoms, 54 k-points, bands at 1 k-point): 2.4 min on 16 vCPUs (AMD EPYC).", "Our DFT code, r²SCAN single point (24 atoms, 36 k-points): 10 s on 4 vCPUs (AMD EPYC).", "Our DFT code, HSE06 single point with band energies (24 atoms, 54 k-points, bands at 1 k-point): 77 s on 16 vCPUs (AMD EPYC).", "Our DFT code, r²SCAN single point with band energies (24 atoms, 72 k-points, bands at 4 k-points): 15 s on 4 vCPUs (AMD EPYC).", "Our DFT code, r²SCAN DFPT Γ-point phonons, permittivity and Born charges with their ground state (24 atoms, 72 k-points, further k-points of its own for the field's response): 79 s on 16 vCPUs (AMD EPYC).", "pydefect, finite-size charge corrections, 35 runs: 2 to 4 s each on 4 vCPUs, summing to 90 s.", "Its runs, timed or not, include those on the perfect crystal, and the semilocal search for the defect's structures."]}}